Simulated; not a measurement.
{"formula": "Ba2CdS3", "space_group": "Pnma", "property": "lattice thermal conductivity", "of": {"temperature_K": 600}, "method": {"name": "the phonons' Boltzmann equation with three-phonon, four-phonon and isotope scattering, and wave-like tunnelling between branches, on forces from r²SCAN+rVV10", "program": "The DFT code, phono3py 4.13 and FourPhonon 1.3, with our own scripts for the force constants", "known_error": "In our tests near 300 K, some in PBEsol, crystals that were too anharmonic for this method or had imaginary modes came out at 0.3 to 4 times the measured value."}, "notes": ["An element's sites are numbered in the order in which the structure lists them.", "Wavevectors q are in the reciprocal axes of the conventional cell.", "The remaining notes are on the crystal's structure and ground state.", "The gap in r²SCAN+rVV10 is typically 20 to 30% too narrow, by our tests."], "caution": "Some of these results are doubtful; see the notes after them.", "values": {"conductivity_W_per_m_K": null}, "structure": {"cell": {"a": 8.924, "b": 4.345, "c": 17.258}, "sites": [["Ba", "4c", 0.0785, 0.25, 0.2145], ["Ba", "4c", 0.2361, 0.25, 0.9578], ["Cd", "4c", 0.1215, 0.25, 0.6311], ["S", "4c", 0.0149, 0.25, 0.4038], ["S", "4c", 0.1847, 0.25, 0.775], ["S", "4c", 0.3803, 0.25, 0.5722]], "relaxed_in": "r²SCAN+rVV10", "starting_structure": "a measured one from the Crystallography Open Database"}, "ground_state": {"method": "r²SCAN+rVV10", "program": "dft", "energy_above_hull_meV_per_atom": 0, "magnetic_order": "none"}, "notes_on_the_results": {"notes": ["The conductivity isn't settled, since in displacements as large as thermal motion's at 600 K the cubic forces are 30.1% of the harmonic ones, and we trust force constants of the lattice at rest only up to 30%. Its phonons' widths are on average 5.3% of their frequencies. The fitted force constants give no imaginary phonon.", "The solution itself came to 1.04 W/(m K), as a mean over directions. That and the figures below may be far off, and count as no values. In our tests, crystals that were too anharmonic mostly came out at 0.4 to 0.9 times their measured conductivities, but CuI at 4 times. The force constants were fitted to the forces in 58 randomly displaced supercells, with Born charges found by perturbation theory with r²SCAN.", "By direction, the solution came to 0.95 W/(m K) along a, 1.33 along b and 0.82 along c.", "The heat capacity is 1.47 MJ/(m³ K). In displacements as large as classical thermal motion's, the cubic forces are 30% of the harmonic ones. The strongest bonds set that figure, which says little of a loosely held atom. Over all the modes, most of which carry little heat, the phonons' widths are on average 5.3% of their frequencies. Four-phonon collisions make 11% of the scattering of those that carry the heat.", "Half of the heat is carried by phonons below 37 cm⁻¹, and nine tenths below 93, in a spectrum that reaches 302. Half is carried by free paths of over 14 nm, in modes that hold 0.79% of the heat capacity. Half is carried by phonons that are faster than 2.1 km/s, and half by those that live longer than 6.4 ps. These medians follow whichever modes still carry the heat, so more scattering can raise them.", "By frequency, in steps of 20 cm⁻¹ from zero, the shares of the heat are 13, 39, 22, 10, 6 and 4%, with 4% above 120. By branch, counted from the lowest at each wavevector, the first 6 carry 19, 17, 17, 5, 12 and 4%, and the other 66 together 26%.", "These are the 8 modes with the largest shares of the heat on this mesh of 273 wavevectors, each with its number of equivalent wavevectors, its frequency, speed and lifetime, and their joint share: branch 3 at q = (0, 1/13, 0), ×2, 25 cm⁻¹, 4.1 km/s, 28 ps, 4.8%; branch 5 at q = (1/7, 1/13, 1/3), ×8, 41 cm⁻¹, 3.7 km/s, 6.8 ps, 2.9%; branch 5 at q = (1/7, 0, 1/3), ×4, 33 cm⁻¹, 3.8 km/s, 10 ps, 2.7%; branch 3 at q = (1/7, 0, 0), ×2, 21 cm⁻¹, 3.8 km/s, 21 ps, 2.6%; branch 5 at q = (0, 1/13, 1/3), ×4, 35 cm⁻¹, 3.9 km/s, 9.2 ps, 2.5%; branch 3 at q = (1/7, 1/13, 0), ×4, 34 cm⁻¹, 4.0 km/s, 9.1 ps, 2.4%; branch 3 at q = (0, 0, 1/3), ×2, 25 cm⁻¹, 3.8 km/s, 12 ps, 2.2%; branch 1 at q = (1/7, 1/13, 0), ×4, 17 cm⁻¹, 2.1 km/s, 27 ps, 1.9%. The modes nearest Γ also stand for the longer waves that the mesh misses, so their shares, and those of the lowest frequencies, depend on the mesh.", "It would be 11% higher without four-phonon scattering, the same with one isotope of each element, and 1% lower by relaxation times, which treat every collision as resisting the flow. Tunnelling between modes gives 19% of it, or 0.20 W/(m K), which is left out of the shares of the heat above. Our own correction for the longest sound waves, which phono3py's mesh samples poorly, gives 12% of the conductivity. In grains of 100 nm, whose walls scatter every phonon, it is 0.87 W/(m K), or 84% as much. That includes 0.20 W/(m K) of tunnelling, which was calculated again with the walls' scattering added to the modes' widths. Of the heat in those grains, tunnelling aside, half is carried below 41 cm⁻¹ and nine tenths below 100, and the lowest three branches carry 47%. With tunnelling, the conductivity within such a grain is 0.80 W/(m K) along a, 1.12 along b and 0.69 along c. Tunnelling isn't calculated again for the mean values without four-phonon scattering and with one isotope of each element, but is held at 0.20 W/(m K).", "By the fitted force constants, the lowest optical mode at Γ is 36 cm⁻¹, moving the atoms mostly along a, with 66% of its kinetic energy on Ba (50% on Ba1 and 16% on Ba2), 18% on Cd and 16% on S (11% on S2); and the lowest mode of the waves that double the cell, at q = (0, 0, 1/2), is 22 cm⁻¹, with 58% of its kinetic energy on Ba (29% on Ba1 and 29% on Ba2), 23% on Cd and 19% on S. Under 40 cm⁻¹ the fit can be off by tens of cm⁻¹, and can hide a weak instability. A mode can be low because its atoms are heavy, so these shares needn't show which atom is held most loosely.", "At 600 K its phonons are strongly damped. Heat then also shifts their frequencies, which is left out, and can change the value by a third or more.", "A separate calculation of its harmonic spectrum, by frozen waves, found no imaginary mode at its own wavevectors."]}, "run_times": {"this_property": ["Drawing of randomly displaced supercells: 2 s on 4 vCPUs (AMD EPYC).", "r²SCAN+rVV10 single point, 62 runs: from 13 s (72 atoms, 4 k-points) to 97 s (120 atoms, 12 k-points) on 16 vCPUs, summing to 24 min.", "r²SCAN DFPT permittivity and Born charges with their ground state (24 atoms, 30 k-points, further k-points of its own for the field's response): 34 s on 16 vCPUs (AMD EPYC).", "phono3py and FourPhonon, phonon Boltzmann transport with three-phonon scattering and randomly sampled four-phonon processes, after a fit of force constants to given forces (24 atoms, 273 three-phonon q-points): 6.0 min on 16 vCPUs (Intel Xeon).", "Together these used 8.1 vCPU-hours."]}}